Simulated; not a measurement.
{"formula": "LaIr2", "space_group": "Fd-3m", "property": "an error bar on a formation energy", "method": {"name": "BEEF-vdW's ensemble, starting from the crystal as relaxed in r²SCAN", "program": "VASP 6.6.1", "settings": {"compare": "elements"}, "run_in": "BEEF-vdW", "as_run": ["Energies in BEEF-vdW, by VASP. Each spread is one standard deviation over its ensemble of functionals, with the structures and densities held.", "The crystal was relaxed again in BEEF-vdW, without spin, as its ground state had no moments, and its volume grew by 2.6%."], "by_quantity": ["formation energy: BEEF-vdW, with its ensemble's spread"], "in_general": "The crystal, its elements and competing phases are relaxed in BEEF-vdW, which has an ensemble of variants (Wellendorff et al., 2012). All variants are GGAs with the same dispersion, so their spread misses shared errors. Of our 124 nonmagnetic compounds, 65% had a measured enthalpy within one spread. BEEF-vdW's formation enthalpies averaged 0.18 eV per atom too shallow for insulators, 0.12 for carbides, nitrides and borides, and about right for intermetallics. VASP gives the energies, their parts, forces and stresses, and ASE makes the ensemble's members from the parts. Our own scripts step the structures to their minima, take differences between phases, and work out the members' spread and shares."}, "notes": ["Energies in BEEF-vdW, by VASP. Each spread is one standard deviation over its ensemble of functionals, with the structures and densities held.", "It wasn't set against any competing phase."], "structure": {"origin_choice": 2, "cell": {"a": 7.702}, "sites": [["La", "8a", 0.125, 0.125, 0.125], ["Ir", "16d", 0.5, 0.5, 0.5]], "relaxed_in": "r²SCAN", "starting_structure": "a measured one from the Crystallography Open Database"}, "values": {"formation_energy_in_BEEF-vdW_in_eV_per_atom": -0.74, "spread_of_the_formation_energy_over_BEEF-vdW's_ensemble_in_eV_per_atom": 0.133}, "notes_on_the_results": {"notes": ["The crystal was relaxed again in BEEF-vdW, without spin, as its ground state had no moments, and its volume grew by 2.6%.", "Formation energy: −0.740 eV per atom, with a spread of 0.133, from double hcp La (space group P6_3/mmc) and fcc Ir (space group Fm-3m)."], "on_the_method": {"uncertainty_of_the_calculation": {"formation energy": "0.13 eV per atom"}}}, "run_times": {"this_calculation": ["VASP, BEEF-vdW single point, 2 runs (6 atoms): 25 s (4×4×4 k-mesh, light settings) and 54 s (7×7×7 k-mesh) on 16 vCPUs (AMD EPYC).", "The learned potential PET-OMat, finite-difference Hessian to precondition DFT's relaxation (6 atoms): 11 s on 4 vCPUs (AMD EPYC).", "VASP, BEEF-vdW relaxation (6 atoms, 6×6×6 k-mesh, 3 steps): 98 s on 16 vCPUs (AMD EPYC).", "VASP, BEEF-vdW single point with its error ensemble, 3 runs: from 21 s (1 atom, 19×19×19 k-mesh) to 2.0 min (4 atoms, 980 k-points) on 16 vCPUs (AMD EPYC), summing to 3.3 min.", "Together these used 1.7 vCPU-hours."]}}